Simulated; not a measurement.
{"formula": "TiPtAl", "space_group": "P6_3/mmc", "property": "electron–phonon coupling and superconductivity", "method": {"name": "An attempt at harmonic phonons and their coupling to the electrons by linear response in r²SCAN, without spin–orbit coupling, and then at the isotropic Eliashberg equations, with an assumed μ* of 0.13, the conventional value (arXiv:cond-mat/9604124), which we take at the phonons' root mean square energy", "program": "dft", "known_error": "In our tests on 39 superconductors it gave 0.3 to 5.5 times the measured transition temperature, and typically 1.3 times, on 20 its λ was typically 1.5 times the value inferred from experiment, and a few metals that hardly superconduct, or don't, got transitions of up to 12 K."}, "notes": ["Spin–orbit coupling is left out, which may matter with Pt.", "The remaining notes are on the crystal's structure and ground state.", "A real form can lie above another if it is made at high pressure or temperature. DFT can also misrank two forms, as r²SCAN puts rutile above anatase, and hcp Co above bcc.", "r²SCAN can give a metal moments that are too large, or that the real one lacks, and can choose the wrong order."], "caution": "Some of these results are doubtful; see the notes after them.", "values": {"electron_phonon_coupling_lambda": null, "superconducting_temperature_K": null}, "structure": {"cell": {"a": 4.397, "c": 5.488}, "sites": [["Ti", "2a", 0, 0, 0], ["Pt", "2c", "1/3", "2/3", 0.25], ["Al", "2d", "1/3", "2/3", 0.75]], "relaxed_in": "r²SCAN", "starting_structure": "a calculated one from the Materials Project"}, "ground_state": {"method": "r²SCAN", "program": "dft", "energy_above_hull_meV_per_atom": 9, "magnetic_order": "antiferromagnetic"}, "notes_on_the_results": {"notes": ["No value is given. The ground state has moments, which a run in PBEsol didn't keep, and this calculation is of the crystal without them.", "The run's numbers follow all the same. They may be far off.", "The DFT code relaxed the crystal again in r²SCAN, where its volume is 0.5% smaller. Linear response gave its harmonic phonons and their coupling to the electrons, on a mesh that stands for a supercell 13 Å wide. The electrons' smearing of 0.4 eV, with which the phonons were calculated, can hide a weak charge-density wave. For the sums over the Fermi surface, the phonons and their coupling were interpolated onto a much denser mesh.", "Coupling: λ = 0.59, with 0.61 states per eV per atom at r²SCAN's Fermi level. The phonons that couple have a logarithmic mean of 15.3 meV and a root mean square of 19.2 meV, so λ⟨ω²⟩ = 220 meV². That product goes inversely as the mass of the atoms that move, so it weighs light atoms most, and compares the strength of scattering only between crystals of like masses. The highest phonon is 44.9 meV.", "Phonons under 15.9 meV give half of λ. By wavevector, the 41% of the zone that couples most strongly gives half. The three lowest of the 18 branches give 28%. By the atoms that move, Ti gives 0.23, Pt gives 0.26 and Al gives 0.10.", "Transition: the isotropic Eliashberg equations give 2.4 K with an assumed repulsion of μ* = 0.13 at the phonons' root mean square energy, 3.6 K with 0.10 and 1.5 K with 0.16. McMillan's formula gives 2.7 K, and Allen and Dynes's 2.8 K.", "The anisotropic equations, which let the gap vary over the Fermi surface as it can in a clean crystal, and follow the density of states away from the Fermi level, give 2.5 K. At a quarter of that temperature, the middle 90% of the states at the Fermi level have gaps of 0.32 to 0.44 meV, a spread of 33% of their mean.", "The coupling makes the electrons 1 + λ = 1.59 times as heavy, and with that their heat capacity over the temperature is γ = 6.89 mJ/(mol K²) per formula unit. The bands alone give a plasma energy of E = 5.3 eV and a Fermi speed of v = 0.52 × 10⁶ m/s, in the mean over directions. Without defects, the London penetration depth is then ħc√(1 + λ)/E = 47 nm. Mitrović's fit gives a superconducting gap of Δ = 0.374 meV for the isotropic transition, and so a coherence length of ħv/(πΔ(1 + λ)) = 183 nm.", "With an eighth of the points on the mesh for the Fermi surface, λ comes out 1% lower, and the transition 0.1 K lower. The full mesh's density of states is within 3% of the converged one. The phonons' own mesh wasn't refined. The phonons were calculated directly at none of the wavevectors that would double the primitive cell, so an instability there could be missed.", "The remaining notes are on the crystal's structure and ground state.", "The crystal lies 9 meV per atom above another structure of this formula, one built by analogy with a form of HfPtAl, in space group P-62c.", "In its magnetic order, a distortion shifts atoms by up to 0.02 Å, which is averaged out in the structure that is given."]}, "run_times": {"this_property": ["r²SCAN single point, 2 runs (6 atoms): 4 s (135 k-points) and 11 s (1,089 k-points) on 4 vCPUs (AMD EPYC).", "r²SCAN relaxation, 2 runs (6 atoms): 10 s (567 k-points, 6 steps) and 10 s (1,089 k-points, 5 steps) on 4 vCPUs (AMD EPYC).", "r²SCAN DFPT electron–phonon coupling with its ground state, Boltzmann resistivity and Eliashberg equations (6 atoms, 9×9×9 k-mesh, 3×3×3 q-mesh, 20×20×20 fine k- and q-mesh): 11 min on 60 vCPUs (Intel Xeon).", "Together these used 11 vCPU-hours."]}}